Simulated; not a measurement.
{"series": "Ions by the loss of H from Mo(EtCp)₃₋ₙHₙ, in the gas", "what_changes": "the number of EtCp ligands that H replaces, n", "about": "These values are gathered from the members' own records, and the series may have further members that aren't given here. A pair of members is compared in the methods that have both. The methods disagree on it if two put it in opposite orders, each by more than any stated margin, and it's otherwise too close to tell if one is within that margin. Signs are counted likewise. A percentage is null where the mean size is within the margin. Agreement between methods doesn't show that they're right.", "quantities": [{"quantity": "the threshold at 0 K of dissociative attachment, with the electron on what is lost, in eV", "methods_and_checks": ["A threshold is the least energy that an electron has to bring for the parts at rest, with no barrier or resonance calculated, and a negative one means that the step gives out energy. Single points in PySCF, in a triple-zeta basis with diffuse functions (quadruple zeta for CCSD(T)), on ωB97X-D3(BJ) structures, with a shared spin–orbit shift and, unless the value is vertical, zero-point energy. A member may never have been made. Each ion has the lowest form that any start reached. Other isomers weren't searched for, and may lie lower. Thresholds of attachment aren't checked against measurements."], "members": [{"member": "e⁻ + Mo(EtCp)2H → Mo(EtCp)2 + H⁻", "ωB97M-V": 1.88, "PBE0-D3(BJ)": 1.99, "r²SCAN-D4": 1.99, "B2GP-PLYP-D3(BJ)": 2.21}, {"member": "e⁻ + Mo(EtCp)H2 → Mo(EtCp)H + H⁻", "note": "The quintet of Mo(EtCp)H lies too close to its triplet to be sure of its spin.", "ωB97M-V": 2.09, "PBE0-D3(BJ)": 2.17, "r²SCAN-D4": 2.17, "B2GP-PLYP-D3(BJ)": 2.16, "CCSD(T)": 2.04}, {"member": "e⁻ + MoH3 → MoH2 + H⁻", "ωB97M-V": 1.69, "PBE0-D3(BJ)": 1.75, "r²SCAN-D4": 1.76, "B2GP-PLYP-D3(BJ)": 1.86, "CCSD(T)": 1.69}], "agreement": {"margin": 0.05, "all methods": {"on_each_member's_sign": {"agree": 3, "disagree": 0}, "on_each_pair's_order": {"agree": 2, "disagree": 0, "too_close_to_tell": 1}}, "PBE0-D3(BJ) against ωB97M-V": {"on_each_member's_sign": {"agree": 3, "disagree": 0}, "on_each_pair's_order": {"agree": 3, "disagree": 0}, "mean_difference": 0.0833, "mean_absolute_difference_as_percent_of_the_mean_size": 4.4, "mean_absolute_difference_in_changes_between_members_as_percent_of_their_mean_size": 12.5}, "r²SCAN-D4 against ωB97M-V": {"on_each_member's_sign": {"agree": 3, "disagree": 0}, "on_each_pair's_order": {"agree": 3, "disagree": 0}, "mean_difference": 0.0867, "mean_absolute_difference_as_percent_of_the_mean_size": 4.6, "mean_absolute_difference_in_changes_between_members_as_percent_of_their_mean_size": 10.0}, "B2GP-PLYP-D3(BJ) against ωB97M-V": {"on_each_member's_sign": {"agree": 3, "disagree": 0}, "on_each_pair's_order": {"agree": 2, "disagree": 0, "too_close_to_tell": 1}, "mean_difference": 0.19, "mean_absolute_difference_as_percent_of_the_mean_size": 10.1, "mean_absolute_difference_in_changes_between_members_as_percent_of_their_mean_size": 65.0}, "CCSD(T) against ωB97M-V": {"on_each_member's_sign": {"agree": 2, "disagree": 0}, "on_each_pair's_order": {"agree": 1, "disagree": 0}, "mean_difference": -0.025, "mean_absolute_difference_as_percent_of_the_mean_size": 1.3, "mean_absolute_difference_in_changes_between_members_as_percent_of_their_mean_size": 12.5}}}, {"quantity": "the threshold at 0 K of dissociative ionisation, in eV", "methods_and_checks": ["A threshold is the least energy that an electron has to bring for the parts at rest, with no barrier or resonance calculated, and a negative one means that the step gives out energy. Single points in PySCF, in a triple-zeta basis with diffuse functions (quadruple zeta for CCSD(T)), on ωB97X-D3(BJ) structures, with a shared spin–orbit shift and, unless the value is vertical, zero-point energy. A member may never have been made. Each ion has the lowest form that any start reached. Other isomers weren't searched for, and may lie lower. The check that follows covers only the members that are marked as within it. On 16 measured thresholds of dissociative ionisation (of halomethanes, three hydrides and three carbonyls), ωB97M-V is off by a mean of 0.25 eV (2.1%), which passes the limit of 3% that was set beforehand, as do its trends."], "members": [{"member": "e⁻ + Mo(EtCp)2H → Mo(EtCp)2⁺ + H + 2 e⁻", "ωB97M-V": 8.29, "PBE0-D3(BJ)": 8.17, "r²SCAN-D4": 8.3, "B2GP-PLYP-D3(BJ)": 8.42}, {"member": "e⁻ + MoH3 → MoH2⁺ (rearranged) + H + 2 e⁻", "note": "MoH2⁺ has 1 new H–H contact at a bonding distance (0.77 Å). So this value isn't comparable with an intact ion's.", "ωB97M-V": 9.45, "PBE0-D3(BJ)": 9.45, "r²SCAN-D4": 9.76, "B2GP-PLYP-D3(BJ)": 9.33, "CCSD(T)": 9.43}], "agreement": {"margin": 0.05, "all methods": {"on_each_member's_sign": {"agree": 2, "disagree": 0}, "on_each_pair's_order": {"agree": 1, "disagree": 0}}, "PBE0-D3(BJ) against ωB97M-V": {"on_each_member's_sign": {"agree": 2, "disagree": 0}, "on_each_pair's_order": {"agree": 1, "disagree": 0}, "mean_difference": -0.06, "mean_absolute_difference_as_percent_of_the_mean_size": 0.7, "mean_absolute_difference_in_changes_between_members_as_percent_of_their_mean_size": 10.3}, "r²SCAN-D4 against ωB97M-V": {"on_each_member's_sign": {"agree": 2, "disagree": 0}, "on_each_pair's_order": {"agree": 1, "disagree": 0}, "mean_difference": 0.16, "mean_absolute_difference_as_percent_of_the_mean_size": 1.8, "mean_absolute_difference_in_changes_between_members_as_percent_of_their_mean_size": 25.9}, "B2GP-PLYP-D3(BJ) against ωB97M-V": {"on_each_member's_sign": {"agree": 2, "disagree": 0}, "on_each_pair's_order": {"agree": 1, "disagree": 0}, "mean_difference": 0.005, "mean_absolute_difference_as_percent_of_the_mean_size": 1.4, "mean_absolute_difference_in_changes_between_members_as_percent_of_their_mean_size": 21.6}}}, {"quantity": "the threshold at 0 K of dissociative attachment, with the electron on what remains, in eV", "methods_and_checks": ["A threshold is the least energy that an electron has to bring for the parts at rest, with no barrier or resonance calculated, and a negative one means that the step gives out energy. Single points in PySCF, in a triple-zeta basis with diffuse functions (quadruple zeta for CCSD(T)), on ωB97X-D3(BJ) structures, with a shared spin–orbit shift and, unless the value is vertical, zero-point energy. A member may never have been made. Each ion has the lowest form that any start reached. Other isomers weren't searched for, and may lie lower. Thresholds of attachment aren't checked against measurements."], "members": [{"member": "e⁻ + Mo(EtCp)2H → Mo(EtCp)2⁻ + H", "ωB97M-V": 2.17, "PBE0-D3(BJ)": 2.08, "r²SCAN-D4": 2.14, "B2GP-PLYP-D3(BJ)": 1.93}, {"member": "e⁻ + MoH3 → MoH2⁻ + H", "ωB97M-V": 1.44, "PBE0-D3(BJ)": 1.34, "r²SCAN-D4": 1.47, "B2GP-PLYP-D3(BJ)": 1.44, "CCSD(T)": 1.34}], "agreement": {"margin": 0.05, "all methods": {"on_each_member's_sign": {"agree": 2, "disagree": 0}, "on_each_pair's_order": {"agree": 1, "disagree": 0}}, "PBE0-D3(BJ) against ωB97M-V": {"on_each_member's_sign": {"agree": 2, "disagree": 0}, "on_each_pair's_order": {"agree": 1, "disagree": 0}, "mean_difference": -0.095, "mean_absolute_difference_as_percent_of_the_mean_size": 5.3, "mean_absolute_difference_in_changes_between_members_as_percent_of_their_mean_size": 1.4}, "r²SCAN-D4 against ωB97M-V": {"on_each_member's_sign": {"agree": 2, "disagree": 0}, "on_each_pair's_order": {"agree": 1, "disagree": 0}, "mean_difference": 0.0, "mean_absolute_difference_as_percent_of_the_mean_size": 1.7, "mean_absolute_difference_in_changes_between_members_as_percent_of_their_mean_size": 8.2}, "B2GP-PLYP-D3(BJ) against ωB97M-V": {"on_each_member's_sign": {"agree": 2, "disagree": 0}, "on_each_pair's_order": {"agree": 1, "disagree": 0}, "mean_difference": -0.12, "mean_absolute_difference_as_percent_of_the_mean_size": 6.6, "mean_absolute_difference_in_changes_between_members_as_percent_of_their_mean_size": 32.9}}}]}